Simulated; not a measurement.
{"formula": "Sr3Ni4In2", "space_group": "C2/m", "property": "Bader charges", "method": {"name": "r²SCAN, with Bader's analysis of the density", "program": "our DFT code", "known_error": "In our tests on over 100 crystals, our DFT code's and VASP's mean charges of an element differed by 0.01 e in the median, and by about 0.3 e at most, in perchlorates, where our DFT code's match a calculation with all the electrons."}, "notes": ["Sites are numbered by element in the order of the structure's list, and are given only where an element's atoms differ by 0.05 e or more.", "A Bader charge is not an oxidation state: in a salt it's usually smaller, and in an alloy it also counts how the atoms share the space.", "Our own script averages the atoms' charges, and gives any maximum of the density on a bond between two like atoms of a non-metal or metalloid to those atoms.", "Electrons between the atoms, as in an electride, count as an atom's unless the density has a maximum there."], "values": {"mean_charges_e": {"Sr": 1.27, "Ni": -0.76, "In": -0.4}, "charges_of_unlike_sites_e": {"Sr1": 1.32, "Sr2": 1.25, "Ni1": -0.86, "Ni2": -0.65}, "mean_basin_volumes_Å3": {"Sr": 20.8, "Ni": 21.5, "In": 27.7}}, "structure": {"cell": {"a": 10.985, "b": 4.36, "c": 8.69, "beta": 101.6}, "sites": [["Sr", "2a", 0, 0, 0], ["Sr", "4i", 0.3742, 0, 0.6205], ["Ni", "4i", 0.0814, 0, 0.6311], ["Ni", "4i", 0.2509, 0, 0.9207], ["In", "4i", 0.3231, 0, 0.2217]], "relaxed_in": "r²SCAN", "starting_structure": "a calculated one from the Alexandria database"}, "ground_state": {"method": "r²SCAN", "program": "our DFT code", "energy_above_hull_meV_per_atom": 96, "magnetic_order": "none"}, "run_times": {"this_property": ["Our DFT code, r²SCAN single point with Bader charges (9 atoms, 480 k-points): 20 s on 16 vCPUs (AMD EPYC)."]}}